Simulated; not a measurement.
{"formula": "Sr2NiPtO6", "space_group": "P2_1/c", "property": "orbital make-up of the electronic states", "method": {"name": "r²SCAN+U (U = 2.4 eV on Ni), with Löwdin's projections of the states", "program": "our DFT code", "known_error": "In our tests on eleven compounds of Cr to Ni, VASP's U, which acts on other orbitals than our DFT code's, gave the d states 1 to 9 points more of the valence edge, in one made the lowest empty state another band's, and moved the d states' centre up by up to 0.4 eV and the anion's p down by up to 0.6 in the five where those were compared, while another choice of orbitals often changes a share by 10 to 60% of itself."}, "notes": ["Our DFT code projects the states on free atoms' orbitals, made orthogonal by Löwdin's method, and our own script averages over energy, so counts and shares are approximate.", "A shell's centre is the mean energy of the middle 80% of its filled states, over all its element's atoms, and its marks are the means around their 10% and 90% points. Its count includes its share of the bonds, so a formally empty shell has one too.", "What a shell has below the lowest energy that is counted, as in the 2s bands of N, O and F, is left out, so its count can be short.", "Energies are from the Fermi level, and states are counted down to −12 eV. A shell may have gaps between its marks, so its centre is a mean and needn't be a level. Weight in a distant band can pull a mark far out, and the centre too.", "The U lowers the filled states of the shell that it acts on and raises the empty ones, so these figures depend on its size.", "Densities of states are of both spins, and are converged to about 5%, except beside narrow peaks and in dips. Those at the Fermi level are averaged over about 0.1 eV, so beside a steep edge they take in its tail.", "The rest of the states lies in shells that aren't named, such as most elements' outer s, or in no orbital, as between the atoms. Most metals' empty p shells aren't projected on, so their neighbours' counts and shares take in part of that weight.", "The empty d shell of Sr is projected on for the shares, and not for the counts.", "The d shell of Sr is wide enough to take in part of the neighbours' states, so its weight at the Fermi level can be too high.", "These states are calculated without spin–orbit coupling, which would split Pt 5d.", "The remaining notes are on the crystal's structure and ground state.", "The magnetic orders were compared without spin–orbit coupling, which is strong on Pt, and can change which is lowest.", "r²SCAN+U can choose the wrong magnetic order, or give one to a crystal that really has none."], "caution": "The crystal's structure or ground state is in some doubt; see the notes after the results.", "values": {"filled_shells": {"Ni 3d": {"electrons_per_atom": 8.1, "centre_eV": -3.2, "lower_mark_eV": -5.5, "upper_mark_eV": -1.0}, "Pt 5d": {"electrons_per_atom": 7.1, "centre_eV": -5.27, "lower_mark_eV": -6.9, "upper_mark_eV": -0.6}, "O 2p": {"electrons_per_atom": 5.1, "centre_eV": -2.63, "lower_mark_eV": -6.2, "upper_mark_eV": -0.7}}, "states_at_the_fermi_level_per_eV_per_atom": 0.34, "mean_states_per_eV_per_atom_in_ranges_from_the_fermi_level": {"−1.5 to 0 eV": 0.92, "−0.3 to 0 eV": 0.4, "0 to 0.3 eV": 0.47, "0 to 1.5 eV": 0.13}, "shares_at_the_fermi_level_percent": {"O 2p": 56, "Pt 5d": 31, "Ni 3d": 6, "Sr 4d": 4, "the rest": 4}, "states_at_the_fermi_level_per_eV_per_atom_of_its_element": {"Sr 4d": 0.06, "Ni 3d": 0.19, "Pt 5d": 1.06, "O 2p": 0.32}}, "structure": {"cell": {"a": 5.596, "b": 5.561, "c": 9.662, "beta": 125.35}, "sites": [["Sr", "4e", 0.2526, 0.0239, 0.7493], ["Ni", "2a", 0, 0, 0], ["Pt", "2d", 0.5, 0, 0.5], ["O", "4e", 0.1991, 0.0056, 0.2556], ["O", "4e", 0.2564, 0.7151, 0.0294], ["O", "4e", 0.3156, 0.2245, 0.0294]], "relaxed_in": "r²SCAN+U (U = 2.4 eV on Ni)", "starting_structure": "a calculated one from the Alexandria database"}, "ground_state": {"method": "r²SCAN+U", "program": "our DFT code", "energy_above_hull_meV_per_atom": 40, "magnetic_order": "ferromagnetic", "kind_of_order_is_decided_in_this_method": false}, "notes_on_the_results": {"notes": ["Within 1.5 eV of the Fermi level the density of states, per eV and atom and averaged over about 0.1 eV, is highest (1.46) at −1.30 eV. It stays above half of that from −2.18 to −0.48 eV, which reaches beyond those 1.5 eV. Within 1.5 eV of the Fermi level it is lowest (0.000) at +1.40 eV.", "The remaining notes are on the crystal's structure and ground state.", "The magnetic order is undecided, since the lowest states are too close to rank with confidence.", "The electrons with a U may settle in several states, and this is the lowest that a search found in this cell.", "The crystal comes out as a metal with its U, which suits insulators: a U favours moments, and an order of charges or orbitals that would open a gap can be missed."]}, "run_times": {"this_property": ["Our DFT code, r²SCAN+U single point with density of states, 2 runs (20 atoms, 245 k-points, 1,296-point k-mesh for the density of states, spin-polarised): 2.6 to 3.5 min each on 16 vCPUs (AMD EPYC).", "Of these, the runs added for the analysis of the shells (methods run: r²SCAN+U) used 42 vCPU-minutes.", "Of these, the runs added for the analysis of the Fermi level (methods run: r²SCAN+U) used 57 vCPU-minutes.", "A calculation may also rest on runs that weren't added for it."]}}